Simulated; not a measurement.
{"formula": "CsTlNpBr6", "space_group": "P-31c", "property": "Mössbauer parameters", "of": {"nucleus": "237Np"}, "method": {"name": "r²SCAN", "program": "dft", "known_error": "In our tests its isomer shifts missed 6 measured ones by 6 mm/s on average, of a range of 92."}, "notes": ["The parameters are for atoms at rest. They are calculated with harder PAW data than usual. Velocities are for the γ ray of 59.54 keV. They are calculated without the U, on the structure and in the magnetic order that r²SCAN+U gave. The coupling is eQVzz, for the ground level's tabulated quadrupole moment Q of +3886 mb (Stone, IAEA, INDC(NDS)-0833, 2021).", "The isomer shift is against NpAl₂, from the density at the nucleus by a straight line that is fitted to the measured shifts of 6 sites. So few sites, of which only one is in a metal, make the known error itself unsure. The one of Np(VI) was missed by 16 mm/s when it was left out of the fit. We haven't compared this nucleus's calculated couplings with measured ones.", "Spin–orbit coupling is left out, which can move the gradients at and beside Tl and Np. In our tests it moved some heavy elements' by next to nothing, and Bi's in Bi₂Se₃ by over half.", "The gradients are those of the magnetic state, whose order, uneven filling of the orbitals or slight distortion can give a site a gradient or an asymmetry that the structure's symmetry forbids.", "The remaining notes are on the crystal's structure and ground state.", "The ground state's moments on neptunium are the spins alone, without the orbital moments that spin–orbit coupling brings. The real moments on neptunium, and their order, may be quite different, or they may vanish.", "r²SCAN+U can choose the wrong magnetic order, or give one to a crystal that really has none."], "caution": "The crystal's structure or ground state is in some doubt; see the notes after the results.", "values": {"sites": {"Np": {"isomer_shift_mm_per_s": -2, "quadrupole_coupling_mm_per_s": null}}}, "structure": {"cell": {"a": 8.544, "c": 11.922}, "sites": [["Cs", "2c", "1/3", "2/3", 0.25], ["Tl", "2b", 0, 0, 0], ["Np", "2d", "2/3", "1/3", 0.25], ["Br", "12i", 0.0764, 0.3927, 0.6159]], "relaxed_in": "r²SCAN+U (U = 1 eV on Np)", "starting_structure": "a calculated one from the Alexandria database"}, "ground_state": {"method": "r²SCAN+U", "program": "dft", "energy_above_hull_meV_per_atom": 55, "magnetic_order": "ferromagnetic", "kind_of_order_is_decided_in_this_method": false}, "notes_on_the_results": {"notes": ["At Np the calculation gives a quadrupole coupling eQVzz of +1.15 mm/s, from Vzz = +0.59 along c and η = 0, with Vzz in 10²¹ V/m².", "No quadrupole coupling is given as a value, since the f shell may be partly filled, and this calculation can't be relied on for which of its orbitals are filled.", "No hyperfine field is given, since at Np it usually comes mostly from the 5f electrons' orbital moment, which needs spin–orbit coupling.", "The remaining notes are on the crystal's structure and ground state.", "The magnetic order is undecided, since the lowest states are too close to rank with confidence. The spins lie 7.7 Å or more apart and hardly couple, so they would be paramagnetic at all but the lowest temperatures.", "The gap depends on the order: in r²SCAN+U and on the same k-points, another state, with opposed spins and no net moment, has a gap that is 0.05 eV wider.", "The electrons with a U may settle in several states, and this is the lowest that a search found in this cell."]}, "run_times": {"this_property": ["r²SCAN single point (18 atoms, 18 k-points, spin-polarised): 80 s on 4 vCPUs (Intel Xeon).", "r²SCAN single point (18 atoms, 81 k-points, spin-polarised): 42 s on 16 vCPUs (Intel Xeon).", "r²SCAN single point with electric field gradients (18 atoms, 81 k-points, spin-polarised, 800 eV cutoff): 3.5 min on 16 vCPUs (Intel Xeon).", "Together these used 73 vCPU-minutes."]}}